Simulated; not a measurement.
{"formula": "CdTe0.629Se0.371", "space_group": "F-43m", "property": "random alloy", "of": {"alloy": "CdTe1-xSex", "x": 0.371}, "method": {"name": "r²SCAN+rVV10 on a special quasirandom cell of 70 atoms, at 0 K and without the entropy of mixing; the gap is HSE06's without spin–orbit coupling, self-consistent on one k-point, plus what a dense mesh adds in the end members, and with degenerate band edges averaged", "program": "The DFT code, and icet 4.0 for the arrangement", "known_error": "In our tests on 14 alloys of tetrahedral semiconductors, the gap (with spin–orbit coupling, where that was calculated) was on average 0.2 eV narrower than the measured one (mostly at low temperature); outside the nitrides the bowing was on average 0.1 eV off, and usually too small; and six alloys' interaction parameters lay on average 0.03 eV from those fitted to phase diagrams, usually above."}, "notes": ["The distances are means over each shared site's 4 nearest atoms.", "The formation energy is relative to hcp Cd, trigonal Te and trigonal Se.", "Our list of phases has no other structure of this formula, so none was compared."], "values": {"band_gap_eV": 1.44, "band_gap_with_spin_orbit_eV": 1.23, "gap_type": "direct", "valence_top_at": "Γ", "conduction_bottom_at": "Γ", "bowing_at_this_x_eV": 0.5, "end_members_gaps_in_this_structure_eV": {"CdTe": 1.57, "CdSe": 1.52}, "mixing_energy_meV_per_atom": 9.1, "interaction_parameter_eV_per_shared_site": 0.078, "formation_energy_eV_per_atom": -0.585, "density_g_per_cm3": 5.73, "volume_Å3_per_atom": 32.15, "volume_above_vegards_law_percent": -0.2, "mean_nearest_neighbour_distances_Å": {"Cd–Te": 2.81, "Cd–Se": 2.66}}, "structure": {"cell": {"a": 6.36}, "sites": [["Cd", "4a", 0, 0, 0], [{"Te": 0.629, "Se": 0.371}, "4c", 0.25, 0.25, 0.25]], "relaxed_in": "r²SCAN+rVV10", "starting_structure": "one between the relaxed CdTe and CdSe, both begun in the structure of CdTe, which is a measured one from the Crystallography Open Database"}, "ground_state": {"method": "r²SCAN+rVV10", "program": "dft", "energy_above_hull_meV_per_atom": 9}, "notes_on_the_results": {"notes": ["The gap with spin–orbit coupling is HSE06's, less the 0.21 eV that the coupling takes from r²SCAN+rVV10's gap in this cell.", "The structure is the supercell's average, in CdTe's symmetry, and the atoms lie up to 0.22 Å from its sites. A learned potential took the relaxation's first steps, and DFT finished it."]}, "run_times": {"this_property": ["r²SCAN+rVV10 single point, 7 runs (2 atoms): from 3 s (8×8×8 k-mesh) to 13 s (5×5×5 k-mesh) on 4 vCPUs, summing to 53 s.", "r²SCAN+rVV10 relaxation, 2 runs (2 atoms): 12 s (5×5×5 k-mesh, 5 steps) and 19 s (7×7×7 k-mesh, 4 steps) on 4 vCPUs (Intel Xeon).", "r²SCAN+rVV10 relaxation (70 atoms, 2×2×2 k-mesh, 4 steps): 9.7 min on 16 vCPUs (AMD EPYC).", "r²SCAN+rVV10 single point with band energies, 6 runs (2 atoms): from 2 s (5×5×5 k-mesh, bands at 2 k-points) to 4 s (35 k-points, bands at 2 k-points) on 4 vCPUs, summing to 19 s.", "r²SCAN+rVV10 single point with band energies (70 atoms, 1 k-point, bands at 1 k-point): 63 s on 16 vCPUs (AMD EPYC).", "r²SCAN+rVV10+SOC single point with band energies, 4 runs (2 atoms): from 7 s (35 k-points, bands at 2 k-points) to 15 s (5×5×5 k-mesh, bands at 6 k-points) on 4 vCPUs, summing to 44 s.", "r²SCAN+rVV10+SOC single point with band energies (70 atoms, 1 k-point, bands at 1 k-point): 48 min on 16 vCPUs (AMD EPYC).", "The learned potential PET-MAD, relaxations of the shaken end members, with the choice of their supercell (70 atoms): 28 s on 4 vCPUs (Intel Xeon).", "HSE06 single point with band energies, 4 runs (2 atoms, bands at 2 k-points): from 7 s (6×6×6 k-mesh) to 18 s (35 k-points) on 16 vCPUs (AMD EPYC), summing to 41 s.", "icet and the learned potential PET-MAD, search for a special quasirandom structure, and its relaxation to start DFT from (70 atoms): 24 s on 4 vCPUs (Intel Xeon).", "HSE06 single point with unfolded bands (70 atoms, 1 k-point, bands at 1 k-point): 7.1 min on 32 vCPUs (AMD EPYC).", "Together these used 20 vCPU-hours.", "Of these, the runs added for a random alloy's supercell used 20 vCPU-hours.", "Its runs, timed or not, include those on its pure end members."]}}